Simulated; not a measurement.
{"reaction": "MoO2(Me-amd)2 → MoO2(Me-amd) + Me-amd", "what": "Loss of Me-amd from bis(N,N'-dimethylacetamidinato)dioxomolybdenum as a radical, in the gas", "ligands": {"Me-amd": "N,N'-dimethylacetamidinato"}, "about": "Each species is calculated as one uncharged molecule in vacuum, in its lowest form found, whatever its form in a real solid, liquid or vapour. Molecules are chosen to fill series, and some have never been made.", "series": ["Loss of X from MoO2X2 as a radical, in the gas"], "method": {"program": "The DFT code, in Gaussian basis sets, with all electrons and scalar relativity (X2C).", "structures": "Shapes, conformers and spins were searched with the learned potential OrbMol-v2. The lowest few of each spin were then relaxed in PBE0-D3(BJ), which also gave the harmonic vibrations. That used x2c-TZVPPall on C and H, and the energies' basis on other atoms.", "energies": "Single points on those structures, each with a search for lower electronic states, in x2c-TZVPPall (quadruple zeta from K on) with added diffuse functions, and with no counterpoise correction. Open shells are unrestricted, and so is a singlet where that lowers it. Each species has the spin that is lowest in ωB97M-V, which is the main method. ωB97M(2) is a double hybrid. Its second-order term can fail badly for a partly filled d shell, above all in the first row.", "CCSD(T)": "On restricted Hartree–Fock orbitals, in x2c-TZVPPall, plus MP2's change on going to x2c-QZVPPall with added diffuse functions. Hf to Hg instead have cc-pwCVTZ-PP and cc-pwCVQZ-PP, with core potentials. The valence is correlated, with any shells just under it, and the rest is frozen. It isn't extrapolated to a complete basis. Where CCSD(T)'s reference wasn't Hartree–Fock's lowest determinant, both runs of MP2 kept that reference, by maximum overlap. ", "thermal_terms": "An ideal gas at 1 bar, of rigid rotors with PBE0-D3(BJ)'s unscaled harmonic vibrations. The entropy of modes under about 100 cm⁻¹ is damped by Grimme's formula. Only one conformer counts, so entropies and free energies of floppy molecules are rough. All the methods share these terms, and the spin–orbit shift.", "charges_and_bond_orders": "Intrinsic charges and spin populations come from the DFT code's own form of intrinsic atomic orbitals, and bond orders are Wiberg–Mayer indices in similar orbitals.", "spin_orbit_coupling": "Its shift is that of self-consistent two-component PBE0, in a triple-zeta basis with spin–orbit core potentials on heavy atoms. A light degenerate radical has its first-order lowering instead, and a free F, Cl or Br atom has its hydride's shift plus that lowering (an atom's from the DFT code's built-in PBE atom)."}, "check_against_measurements": "This reaction counts as unchecked, as the check had too few cases like it. On 30 measured transition metals' bond enthalpies (nearly all to F, Cl or methyl, and none of them to Zr or Hf), ωB97M-V is off by a mean of 18 kJ/mol (4.8%), and passes the marks that were set beforehand.", "check_of_the_search": "Of 139 random reactions that were searched again, with 2.5 times the effort and other random starts, 0 of 263 species and 2 of 32 saddles came out over 4 kJ/mol lower. The largest fall in a barrier was 41 kJ/mol (13%). The reaction enthalpies moved by a mean of 0.1 kJ/mol (0.04%). That leaves out 1 whose repeat hadn't ended.", "doubts": ["Some of these results are doubtful; see the notes after them."], "products_less_reactants": {"enthalpy_at_298_K_kJ_per_mol": {"ωB97M-V": 266.1, "PBE0-D3(BJ)": 262.6, "r²SCAN-D4": 274.7, "ωB97M(2)": 298.0, "CCSD(T)": 292.9}, "agreement": "The 5 values agree on its sign. They span 35 kJ/mol, or 13% of ωB97M-V's.", "its_parts_kJ_per_mol": {"ωB97M-V electronic energy": 277.9, "spin–orbit shift": -0.2, "PBE0-D3(BJ) zero-point energy": -12.0, "heating to 298 K": 0.4}, "PBE0-D3(BJ)_entropy_at_298_K_J_per_mol_K": 211, "ωB97M-V_Gibbs_energy_at_1_bar_kJ_per_mol": {"298 K": 203, "500 K": 159, "700 K": 116}, "D3(BJ)_dispersion's_part_of_PBE0's_value_kJ_per_mol": 24.1}, "the_broken_bond_in_PBE0-D3(BJ)": {"ligand": "Me-amd", "binds": "by 2 of its 2 possible donor atoms", "distances_Å": {"Mo–N": [2.066, 2.31]}, "sum_of_those_bonds'_orders": 0.89, "ligand's_intrinsic_charge_e": -0.29, "ligand's_Bader_charge_e": -0.46, "electronic_energy_to_part_the_unrelaxed_fragments_kJ_per_mol": 411, "their_relaxation_afterwards_kJ_per_mol": {"the rest": -98, "the ligand": -39}}, "ceilings_on_the_rate": {"method": "A rough ceiling, as no path was searched: the equilibrium constant, times the rate at which the two products would rejoin if every collision of hard spheres 5 Å across did so, and at most kT/h. A barrier to rejoining, a change of spin or the need to line up makes the real rate lower, perhaps by powers of ten. It's the forward rate alone, in the high-pressure limit, so a small molecule at a reactor's pressure can be far slower, and a surface far faster. The rates aren't checked against measurements, and an error of 10 kJ/mol changes one 8-fold at 300 °C. The methods share their entropies, whose error can be tenfold too, and isn't in the spread.", "200 °C": {"log10_of_the_rate_per_s": {"ωB97M-V": -8.5, "PBE0-D3(BJ)": -8.2, "r²SCAN-D4": -9.5, "ωB97M(2)": -12.1, "CCSD(T)": -11.5}, "spread_across_methods_in_powers_of_ten": 3.9, "in_ωB97M-V": {"set_by": "the products' parting", "ΔH_kJ_per_mol": 264, "log10_of_the_prefactor_of_exp(−ΔH/RT)_per_s": 20.6}}, "300 °C": {"log10_of_the_rate_per_s": {"ωB97M-V": -3.4, "PBE0-D3(BJ)": -3.1, "r²SCAN-D4": -4.2, "ωB97M(2)": -6.3, "CCSD(T)": -5.9}, "spread_across_methods_in_powers_of_ten": 3.2, "in_ωB97M-V": {"set_by": "the products' parting", "ΔH_kJ_per_mol": 263, "log10_of_the_prefactor_of_exp(−ΔH/RT)_per_s": 20.6}}, "400 °C": {"log10_of_the_rate_per_s": {"ωB97M-V": 0.2, "PBE0-D3(BJ)": 0.4, "r²SCAN-D4": -0.5, "ωB97M(2)": -2.3, "CCSD(T)": -1.9}, "spread_across_methods_in_powers_of_ten": 2.7, "in_ωB97M-V": {"set_by": "the products' parting", "ΔH_kJ_per_mol": 262, "log10_of_the_prefactor_of_exp(−ΔH/RT)_per_s": 20.5}}}, "species": [{"species": "MoO2(Me-amd)2", "name": "bis(N,N'-dimethylacetamidinato)dioxomolybdenum", "formula": "C8H18MoN4O2", "spin": "singlet", "starts_relaxed": {"by the learned potential": 32, "by DFT, until clearly higher": 1}, "in_PBE0-D3(BJ)": {"bonds_to_the_centre": [{"ligand": "O", "count": 2, "distances_Å": {"Mo–O": 1.687}, "bond_order": 1.78, "relaxed_force_constant_N_per_m": 768, "ligand's_intrinsic_charge_e": -0.56}, {"ligand": "Me-amd", "count": 2, "binds": "by 2 of its 2 possible donor atoms", "distances_Å": {"Mo–N": [2.066, 2.31]}, "sum_of_those_bonds'_orders": 0.89, "ligand's_intrinsic_charge_e": -0.29}], "angles_degrees": {"N–Mo–N": [59, 78, 90, 141], "N–Mo–O": [92, 94, 109, 151], "O–Mo–O": [108]}, "centre's_charge_e": {"intrinsic": 1.7, "Bader": 2.65}, "dipole_moment_D": 6.18, "highest_filled_level_eV": -6.14, "orbital_gap_eV": 4.74, "zero_point_energy_kJ_per_mol": 707.3, "entropy_at_298_K_J_per_mol_K": 611, "strongest_harmonic_infrared_bands_[cm⁻¹,km/mol]": [[1010, 186], [1430, 181], [1520, 349], [1691, 406], [3002, 188]], "atoms_Å": "Mo 0.000 0.000 0.000; O 0.114 -1.222 -1.157; O 1.563 0.420 0.473; C 0.219 -1.081 3.049; N -0.481 -0.859 1.816; C -1.807 -1.024 1.657; C -2.648 -1.659 2.711; N -2.182 -0.567 0.504; C -3.475 -0.676 -0.087; H 0.153 -2.125 3.375; H -0.152 -0.447 3.863; H 1.270 -0.845 2.897; H -3.704 -1.658 2.452; H -2.327 -2.690 2.871; H -2.518 -1.130 3.657; H -4.230 -1.093 0.587; H -3.433 -1.310 -0.978; H -3.824 0.310 -0.408; C -0.951 1.428 -2.752; N -0.684 1.415 -1.342; C -1.054 2.389 -0.490; C -1.602 3.687 -0.979; N -0.855 2.017 0.734; C -0.996 2.812 1.910; H -0.456 2.267 -3.254; H -0.567 0.506 -3.184; H -2.023 1.481 -2.975; H -1.912 4.336 -0.164; H -0.851 4.206 -1.577; H -2.461 3.504 -1.628; H -1.427 3.799 1.721; H -1.639 2.300 2.632; H -0.023 2.956 2.389"}}, {"species": "MoO2(Me-amd)", "name": "(N,N'-dimethylacetamidinato)dioxomolybdenum", "formula": "C4H9MoN2O2", "spin": "doublet", "⟨S²⟩_in_ωB97M-V": 0.754, "starts_relaxed": {"by the learned potential": 24, "by DFT, until clearly higher": 1}, "in_PBE0-D3(BJ)": {"bonds_to_the_centre": [{"ligand": "O", "count": 2, "distances_Å": {"Mo–O": 1.694}, "bond_order": 1.78, "relaxed_force_constant_N_per_m": 764, "ligand's_intrinsic_charge_e": -0.64}, {"ligand": "Me-amd", "count": 1, "binds": "by 2 of its 2 possible donor atoms", "distances_Å": {"Mo–N": [2.091, 2.091]}, "sum_of_those_bonds'_orders": 1.06, "ligand's_intrinsic_charge_e": -0.22}], "angles_degrees": {"N–Mo–N": [63], "N–Mo–O": [115, 118], "O–Mo–O": [117]}, "centre's_charge_e": {"intrinsic": 1.49, "Bader": 2.28}, "centre's_intrinsic_spin_population": 0.94, "dipole_moment_D": 7.74, "highest_filled_level_eV": -5.87, "orbital_gap_eV": 3.81, "zero_point_energy_kJ_per_mol": 361.2, "entropy_at_298_K_J_per_mol_K": 461, "strongest_harmonic_infrared_bands_[cm⁻¹,km/mol]": [[970, 332], [1013, 168], [1436, 117], [1588, 347], [3021, 126]], "atoms_Å": "Mo 0.000 0.000 0.000; O -1.206 1.189 0.023; O 1.453 0.355 0.792; C 0.390 -0.987 -3.161; N 0.104 -1.125 -1.760; C -0.515 -2.163 -1.216; C -0.990 -3.359 -1.964; N -0.694 -1.971 0.083; C -1.393 -2.878 0.950; H 0.910 -0.044 -3.322; H 1.042 -1.788 -3.523; H -0.518 -0.975 -3.771; H -2.032 -3.210 -2.258; H -0.403 -3.516 -2.867; H -0.943 -4.250 -1.340; H -2.438 -3.014 0.653; H -1.385 -2.475 1.961; H -0.912 -3.860 0.982"}}, {"species": "Me-amd", "name": "the neutral radical of the N,N'-dimethylacetamidinato ligand", "formula": "C4H9N2", "smiles": "C[N]C(C)=NC", "spin": "doublet", "⟨S²⟩_in_ωB97M-V": 0.786}], "notes_on_the_results": {"doubts": ["ωB97M-V's reaction energy is 27 kJ/mol below CCSD(T)'s 305 (both electronic), so the main value is unsure.", "The DFT code warned of Me-amd in CCSD(T) (reference not lowest), so that method's value is less sure."]}, "run_times": ["search over shapes, conformers and spins, with the learned potential OrbMol-v2, 3 runs (15 to 33 atoms): 51 to 254 s each on 4 vCPUs (AMD EPYC).", "PBE0-D3(BJ) relaxations and vibrations, in the DFT code (33 atoms): 918 s on 16 vCPUs (AMD EPYC).", "single points in four functionals, with PBE0's charges and bond orders, in the DFT code (33 atoms): 186 s on 16 vCPUs (AMD EPYC).", "PBE0-D3(BJ) relaxations and vibrations, in the DFT code (18 atoms): 298 s on 8 vCPUs (AMD EPYC).", "single points in four functionals, with PBE0's charges and bond orders, in the DFT code (18 atoms): 100 s on 8 vCPUs (AMD EPYC).", "PBE0-D3(BJ) relaxations and vibrations, in the DFT code (15 atoms): 69 s on 4 vCPUs (AMD EPYC).", "single points in four functionals, with PBE0's charges and bond orders, in the DFT code (15 atoms): 68 s on 4 vCPUs (AMD EPYC).", "PBE0 single points without and with spin–orbit coupling, in the DFT code (33 atoms): 24 s on 16 vCPUs (AMD EPYC).", "CCSD(T) in a triple-zeta basis, and MP2 in a quadruple-zeta one, in the DFT code, 2 runs (18 to 33 atoms): 70 to 89 s each on one H200.", "PBE0 single points without and with spin–orbit coupling, in the DFT code (18 atoms): 67 s on 8 vCPUs (AMD EPYC).", "PBE0 single points without and with spin–orbit coupling, in the DFT code (15 atoms): 29 s on 4 vCPUs (AMD EPYC).", "CCSD(T) in a triple-zeta basis, and MP2 in a quadruple-zeta one, in the DFT code, 2 runs (15 atoms): 464 to 522 s each on 16 vCPUs (AMD EPYC).", "PBE0-D3(BJ) single points of the two unrelaxed fragments, in the DFT code (18 atoms): 14 s on 8 vCPUs (AMD EPYC)."]}